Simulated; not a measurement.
{"formula": "K3Mg2USe6", "space_group": "C2/m", "property": "magnetic ground state among collinear orders", "method": {"name": "r²SCAN+rVV10", "program": "dft", "known_error": "On compounds of Ce, Yb and the actinides in our tests, it told rightly whether a magnet has a net moment or is an antiferromagnet in 29 of 41, and gave moments to 30 of 43 that have no magnetic order. Its competing phases and elements may have used any of our builds. Put on one zero, their energies agreed within 0.13 meV per atom in nine of ten, but about one magnetic run in fifty ended in another state."}, "notes": ["The moments are spins alone, and a site's is that within a sphere whose radius is about 0.4 of its atom's shortest bond.", "A label such as Se1 counts that element's sites, in the structure's order.", "The values with spin–orbit coupling rest on a further run, with no atom moved and the spins started along c. All the others leave it out. A small change in an actinide's spin doesn't show that the coupling matters little.", "A partly filled 5f shell has several states in r²SCAN, and a calculation can end in one that is up to 0.1 eV per atom above the lowest, with another gap and another ranking of the magnetic orders.", "The moments on uranium are the spins alone, without the orbital moment, which opposes the spin and is usually as large or larger. The real moments on uranium, and their order, may be quite different, or they may vanish.", "r²SCAN puts the filled 5f levels of uranium too high and the empty ones too low, so the real gap may be much wider than r²SCAN's.", "With spin–orbit coupling a gap in r²SCAN+rVV10 is usually too narrow, so it needn't be nearer the real one than the gap without.", "The nearest spins form triangles, whose three spins can't all be opposed. So a non-collinear order, which this search leaves out, may be lower."], "caution": "Some of these results are doubtful; see the notes after them.", "values": {"magnetic_order": "antiferromagnetic", "kind_of_order_is_decided_in_this_method": true, "net_moment_μB_per_formula_unit": 0.0, "site_moments_μB": {"U": [1.35, -1.35], "Se1": [0.05, -0.05], "Se2": [0.05, -0.05]}, "with_spin_orbit": {"sizes_of_spin_moments_μB": {"U": 1.22}}, "without_it_on_the_same_k_points": {"sizes_of_spin_moments_μB": {"U": 1.35}}, "list_of_orders": [{"order": "the ground state's order (spins opposed in 2/3 of the U–U pairs at 7.00 Å and none at 7.90 Å)", "energy_meV_per_magnetic_atom": -2.1}, {"order": "spins opposed in 2/3 of the U–U pairs at 7.00 Å and all at 7.90 Å", "energy_meV_per_magnetic_atom": -1.9}, {"order": "spins opposed in none of the U–U pairs at 7.00 Å and all at 7.90 Å", "energy_meV_per_magnetic_atom": -0.5}, {"order": "parallel spins", "energy_meV_per_magnetic_atom": 0}]}, "structure": {"cell": {"a": 6.995, "b": 12.119, "c": 7.9, "beta": 107.14}, "sites": [["K", "2a", 0, 0, 0], ["K", "4g", 0, 0.3315, 0], ["Mg", "4h", 0, 0.1664, 0.5], ["U", "2d", 0, 0.5, 0.5], ["Se", "4i", 0.2353, 0, 0.7006], ["Se", "8j", 0.2326, 0.3341, 0.7]], "relaxed_in": "r²SCAN+rVV10", "starting_structure": "a calculated one from the Alexandria database"}, "ground_state": {"method": "r²SCAN+rVV10", "program": "dft", "energy_above_hull_meV_per_atom": 0}, "notes_on_the_results": {"notes": ["By their coarse meshes of k-points, the list's energies can be several meV off.", "Spins are opposed in 2/3 of the U–U pairs at 7.00 Å and in none at 7.90 Å. The spins form alternating (110) layers, 5.9 Å apart. With its spins parallel, the net moment is 1.00 μB per formula unit, which counts the spin outside the spheres too.", "This is the lowest state found from seven collinear starts. The list's distances and energies, per U, are from rougher runs with fewer k-points, on the structure relaxed from parallel spins. With the full k-points, and relaxed only where that promised a gain, this state lies 1.8 meV per U below parallel spins. Relaxing this order promised next to no gain, so its structure is the one to which the parallel start relaxed. The list leaves out the state without moments, which lies at +690.", "The ground state's band edges weren't searched for again with spin–orbit coupling, so its gap with that may be too wide."]}}